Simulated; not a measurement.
{"formula": "C6H6ClO2PSn", "space_group": "P-1", "property": "band gap under pressure", "method": {"name": "r²SCAN+rVV10, from cells of slightly less and more volume with the shape and atoms relaxed, at 0 K", "program": "dft", "known_error": "In our tests of r²SCAN on nine mostly stiff crystals without moments, the gap's dE/d ln V was on average 1.0 eV from the measured one and its dE/dP 7 meV per GPa, though a soft crystal's error per GPa can be many times that."}, "notes": ["Its molecules, chains or layers are only weakly bound to one another, so the modulus, and any slope per GPa, is rough.", "The slopes leave out spin–orbit coupling, which can change them.", "The remaining notes are on the crystal's structure and ground state.", "The gap in r²SCAN+rVV10 is typically 20 to 30% too narrow, by our tests."], "structure": {"cell": {"a": 5.451, "b": 8.597, "c": 9.201, "alpha": 102.98, "beta": 95.19, "gamma": 99.39}, "sites": [["Sn", "2i", 0.2194, 0.3175, 0.078], ["H", "2i", 0.1009, 0.6379, 0.5839], ["H", "2i", 0.0899, -0.0146, 0.3751], ["H", "2i", 0.2019, 0.237, 0.5821], ["H", "2i", 0.2085, 0.8927, 0.7873], ["H", "2i", 0.3285, 0.7182, 0.1994], ["H", "2i", 0.398, 0.5753, 0.3992], ["C", "2i", 0.2683, 0.0671, 0.3855], ["C", "2i", 0.2767, 0.7211, 0.5916], ["C", "2i", 0.3356, 0.8632, 0.7056], ["C", "2i", 0.3296, 0.208, 0.5006], ["C", "2i", 0.4361, 0.0311, 0.2823], ["C", "2i", 0.4434, 0.686, 0.4884], ["P", "2i", 0.3542, 0.851, 0.1326], ["O", "2i", 0.0989, 0.8519, 0.0512], ["O", "2i", 0.4289, 0.1552, 0.9597], ["Cl", "2i", 0.2219, 0.4619, 0.8646]], "relaxed_in": "r²SCAN+rVV10", "starting_structure": "a measured one from the Crystallography Open Database"}, "values": {"gap_slope_with_pressure_meV_per_GPa": -109, "gap_slope_with_log_volume_eV": 1.51, "least_direct_gap_slope_with_log_volume_eV": 1.79, "hydrostatic_bulk_modulus_GPa": 13.9}, "ground_state": {"method": "r²SCAN+rVV10", "program": "dft", "energy_above_hull_meV_per_atom": 126, "band_gap_eV": 3.85, "band_gap_with_spin_orbit_eV": 3.85, "magnetic_order": "none"}, "notes_on_the_results": {"notes": ["With 2% less and more volume (steps of 0.02 in ln V), and the shape and atoms relaxed, the pressure changes by +0.30 and −0.26 GPa, which is a bulk modulus of 13.9 GPa. Each 1% of volume changes a by 0.14%, b by 0.39% and c by 0.53%, and the angles too.", "The r²SCAN+rVV10 gap changes by −31 meV when squeezed and by +30 meV when stretched, so dE/d ln V is 1.51 eV and dE/dP is −108.5 meV per GPa.", "The least direct gap changes by −36 meV when squeezed and by +36 meV when stretched, so its dE/d ln V is 1.79 eV and its dE/dP is −128.6 meV per GPa.", "The remaining notes are on the crystal's structure and ground state.", "Its volume ends 5% smaller than in the measured structure from which it began. The calculation leaves out thermal and zero-point expansion."]}, "run_times": {"this_property": ["r²SCAN+rVV10 relaxation in a fixed cell, 11 runs (34 atoms, 96 k-points): from 18 s (1 step) to 68 s (9 steps) on 16 vCPUs (AMD EPYC), summing to 8.3 min.", "r²SCAN+rVV10 single point with band energies, 3 runs (34 atoms): from 14 s (30 k-points, bands at 69 k-points) to 16 s (30 k-points, bands at 78 k-points) on 16 vCPUs (AMD EPYC), summing to 45 s.", "Together these used 2.4 vCPU-hours."]}}